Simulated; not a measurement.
{"film": "amorphous In–Ga–Zn oxide (In:Ga:Zn = 1:1:2)", "defect": "one added F", "series": "Added F atoms in amorphous In–Ga–Zn oxide (In:Ga:Zn = 1:1:2), from site to site", "method": "Plane-wave PAW DFT in our DFT code, at the one k-point (¼, ¼, ¼) and at the film's own fixed lattice. r²SCAN found the structures, with the middle of a smooth cutoff at 330 eV in the searches and then at 540 eV. HSE06, DD-PBE0 and HISS are single points at those structures, at 510 eV. DD-PBE0 has 1/ε∞ = 0.28 of exact exchange, by the film's calculated ε∞, and HISS is a double range-separated hybrid. An even number of electrons was relaxed without spin, and then tested for a lower magnetic state in r²SCAN, but not in the hybrids. \"HSE06, relaxed\" is no single point, but has each structure converged again in HSE06. At each charge DFT relaxed starting structures about the site. Where a first round of those gave a form of the wanted sort, with an even number of electrons, a learned potential proposed more. The lowest form of that sort was taken, which needn't be the lowest in the cell. Where hops were searched, it then settled, step by step, into any lower minimum that it reaches with its charge kept, either over less than 0.2 eV or, if that minimum is no hop away, by a way no higher than its lowest hop. The film wasn't annealed about it. Only the ion F⁻ was searched, between the film's atoms or in the place of an O that it pushes out. The first starts lay within about 3.5 Å of the chosen O, and were followed wherever they relaxed to. A formation energy has the Fermi level at the same method's conduction edge, counts F from ½F₂ at rest, and has Kumagai and Oba's correction for a charge's images. The edges are from a 2×2×2 mesh through Γ. Electrons that spread over more than a quarter of the atoms are the band's, and give no value. Atoms' charges and spins, lengths and harmonic wavenumbers are r²SCAN's, the last with all but the defect's own atoms held. A free energy adds the ideal gases, those atoms' modes and an O₂'s spin states, less the chosen O's three modes for each O of the film that those atoms include or replace, and no other change in the film's vibrations or edges. To see whether the glass itself had relaxed, each of r²SCAN's forms was undone and relaxed, which can miss a gain. A form one hop away wasn't, and may include one. It's the end of a hop that was recorded, and others may end lower. In, Ga and Zn count as bonded to O, F or N within 2.65, 2.35 and 2.5 Å, and to Cl within 0.35 more. Two anions are bonded within 2.1 Å, or 2.3 with Cl. A metal's count of O leaves out an added O₂. Its bond to O is broken or made if it passes that length by 0.15 Å on both sides. Coordinates are in Å from the middle of the defect's anions, or from the O that has most of a lone hole, as are a form's distances to the chosen site and to other forms. The film's change leaves out any atom that is added or taken out, with its bonds.", "film's_making": "The film is modelled by 8 cubic, periodic and stoichiometric cells of 162 atoms, with no surface and no hydrogen of their own. A learned potential cooled each from a melt, at 30 K/ps from 1,900 to 700 K, at no pressure. Most compositions were cooled more slowly, but those like this one then tend to crystallise. r²SCAN relaxed the cells to zero pressure, though a cube keeps a shear stress of about 1 GPa, and aged them: it put a vacancy (neutral, and +2) or a proton at each O, or a hydride beside each metal atom, relaxed, undid that and relaxed again, and kept any form that was over 0.04 eV lower with no O–O or metal–metal bond. A wider search can still find lower ones. A sputtered or ALD film isn't made so, and its structure may differ.", "known_errors": "At 30 sites of ten such defects in three compositions, r²SCAN's search was repeated with up to twice the starts and other random shakes. Of their 55 forms, 51 kept their energy within 0.05 eV. The other four differed by 0.3 to 0.5 eV (20 to 35% of r²SCAN's mean gap), two each way, so a search can miss a lower form. In cells four times as large, relaxed again in r²SCAN at the lower cutoff and with no new search, 55 formation energies moved by 0.13 eV, and 39 levels by 0.12 (root mean squares; both about 9% of that gap). Those of charged added O, of two holes and of two trapped electrons moved by up to 0.5. At the same structures, 16 r²SCAN levels differed in VASP by 0.04 eV, and 47 formation energies by 0.08 (root mean squares; 3 and 6% of that gap).", "lab_check": "No energy or level of this defect in an amorphous film was compared with a measurement, so those and their trends with composition are unchecked. In crystals, the enthalpies of making ZnF₂ and GaF₃ from their metals' oxides and F₂, with O₂ given off, were compared with measured ones, at 298 K and with r²SCAN's harmonic modes. HSE06's were 2.5% off (0.05 eV for each F; a root mean square), within our bar of 0.2 eV, r²SCAN's and DD-PBE0's 3%, and HISS's 6%. HSE06's gap of amorphous InGaZnO₄ is 21% under measured ones, and DD-PBE0's and HISS's are 8 to 9% over.", "cell": {"atoms": "In18 Ga18 Zn36 O90", "side_Å": 12.73, "film's_density_g/cm³": 5.67}, "site": "cell 8, site 133, an O that was chosen at random, apart from its cell's others", "cell's_gap_eV": {"r²SCAN": 1.32, "HSE06": 2.43, "DD-PBE0": 3.41, "HISS": 3.34, "HSE06, relaxed": 2.46}, "calculated_static_permittivity_in_the_correction": 11.5, "charges": [{"charge": "−1", "starting_structures": "54", "it_is": "a fluoride ion", "its_anions": [{"atom": "F", "its_metals_(and_how_many_O_each_has)": "Ga at 1.95 Å (4 O), In at 2.38 Å (5 O), In at 2.39 Å (5 O)", "Bader_charge_e": -0.81}], "from_the_chosen_site_Å": 3.2, "film's_change": {"furthest_move": "O by 2.69 Å", "move_over_0.5_Å": "4 O, 1 Zn and 1 Ga", "bonds_broken": "2 In–O, 1 Ga–O and 3 Zn–O", "bonds_made": "1 Ga–O and 4 Zn–O"}, "atoms_within_3.5_Å_xyz": "F 0.00 0.00 0.00; Ga -0.68 1.66 -0.76; In -0.54 0.50 2.26; In 1.74 -1.47 0.73; O -1.79 1.71 0.97; O 0.66 -1.14 2.51; O 0.46 1.73 -2.23; In 1.62 0.03 -2.43; O 2.85 0.34 0.56; O 2.26 -1.56 -1.31; O -2.01 1.26 -1.96; O 0.07 3.14 0.12; O 0.22 -3.39 0.70", "its_own_atoms'_wavenumbers_cm⁻¹": [382, 236, 183], "formation_energy_eV": {"r²SCAN": -3.15, "HSE06": -3.13, "DD-PBE0": -3.59, "HISS": -3.73, "HSE06, relaxed": -3.16}, "of_which_the_images'_correction_in_r²SCAN_eV": 0.12, "to_add_for_a_free_energy_eV": {"against": "1 bar of F₂"}}], "note_on_the_runs": "A run of rough relaxations has up to four, with the time of all and the steps of the longest.", "run_times": ["rough r²SCAN relaxations of a search, in our DFT code, 17 runs (162 to 163 atoms): 169 to 1,433 s each on 4 vCPUs (AMD EPYC, Intel Xeon).", "relaxations with a learned potential, and not DFT (163 atoms): 9 s on one shared H100.", "r²SCAN relaxation and single point, in our DFT code, 2 runs (162 to 163 atoms): 140 to 287 s each on 8 vCPUs (AMD EPYC).", "single points in HSE06, DD-PBE0, HISS, with the search for lower states, in our DFT code (163 atoms): 42 s on one H100.", "HSE06 relaxation and single point, in our DFT code (163 atoms): 23 s on one H100.", "r²SCAN force constants by finite differences, in our DFT code, 2 runs (162 to 163 atoms): 168 to 232 s each on 8 vCPUs (AMD EPYC).", "the molecule F₂ in each method, with its modes, in our DFT code (2 atoms): 385 s on 8 vCPUs (Intel Xeon).", "rough r²SCAN relaxations of a search, in our DFT code (162 atoms): 45 s on 8 vCPUs (AMD EPYC).", "single points in HSE06, DD-PBE0, HISS, with the search for lower states, in our DFT code (162 atoms): 41 s on one H200.", "HSE06 relaxation and single point, in our DFT code (162 atoms): 23 s on one H200.", "single points in r²SCAN, HSE06, DD-PBE0, HISS, with the search for lower states, in our DFT code (162 atoms): 154 s on one H200.", "single points in HSE06, with the search for lower states, in our DFT code (162 atoms): 38 s on one H200."]}